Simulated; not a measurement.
{"formula": "Ta4FePt", "space_group": "P4/mcc", "property": "electric field gradients and quadrupole couplings", "method": {"name": "r²SCAN", "program": "dft", "known_error": "These runs use the DFT code's usual PAW data, as the ground state did."}, "notes": ["The gradients are for atoms at rest. Vzz is the tensor's principal value of largest size. A coupling is the size of eQVzz/h, for the isotope's tabulated quadrupole moment Q (Stone, IAEA, INDC(NDS)-0833, 2021).", "Spin–orbit coupling is left out, which can move the gradients at and beside Ta and Pt. In our tests it moved some heavy elements' by next to nothing, and Bi's in Bi₂Se₃ by over half.", "We haven't compared a gradient at Pt with measurement, so the known error doesn't cover it.", "The gradients are those of the magnetic state, whose order, uneven filling of the orbitals or slight distortion can give a site a gradient or an asymmetry that the structure's symmetry forbids. Where it makes a site's atoms differ, the largest is given. An NQR line leaves out the hyperfine field of that order, which would split it.", "The remaining notes are on the crystal's structure and ground state.", "r²SCAN puts the magnetic metals Cr, Fe and Co too low in energy beside many of their compounds, so one that has been made can seem unstable, most of all where that element is among its competing phases.", "r²SCAN can give a metal moments that are too large, or that the real one lacks, and can choose the wrong order."], "caution": "Some of these results are doubtful; see the notes after them.", "values": {"sites": {"Ta": {"Vzz_1e21_V_per_m2": 8.27, "asymmetry": 0.75, "isotope": "181Ta", "quadrupole_coupling_size_MHz": 634, "highest_NQR_line_MHz": 128}, "Fe": {"Vzz_1e21_V_per_m2": 1.09, "asymmetry": 0.0}, "Pt": {"Vzz_1e21_V_per_m2": -10.0, "asymmetry": 0.0, "Vzz_axis": "along c (towards a neighbouring Pt)"}}}, "structure": {"cell": {"a": 6.263, "c": 5.082}, "sites": [["Ta", "8m", 0.1486, 0.3315, 0], ["Fe", "2a", 0, 0, 0.25], ["Pt", "2c", 0.5, 0.5, 0.25]], "relaxed_in": "r²SCAN", "starting_structure": "a calculated one from the Alexandria database"}, "ground_state": {"method": "r²SCAN", "program": "dft", "energy_above_hull_meV_per_atom": 95, "magnetic_order": "ferromagnetic"}, "notes_on_the_results": {"notes": ["By Löwdin's projections in the DFT code, Pt's d orbitals hold 8.76 electrons, and dxy + dx²−y² − (dxz + dyz)/2 − dz² is +0.07, with z along the axis of Vzz. These counts move charge from anions to cations, so they compare only between sites with like neighbours, and to about 0.03 electron. A positive imbalance makes Vzz more positive, but uneven p orbitals, which aren't counted, often outweigh it.", "The gradient at Pt is what is left of large parts that cancel.", "At Ta and Fe, a coarser mesh of k-points may change the gradient by up to a quarter, or by 0.04 × 10²¹ V/m² where it is small."]}, "run_times": {"this_property": ["r²SCAN single point with electric field gradients (12 atoms, 900 k-points, spin-polarised): 2.1 min on 4 vCPUs (Intel Xeon).", "r²SCAN single point with electric field gradients on a coarser k-mesh as a check (12 atoms, 432 k-points, spin-polarised): 1.9 min on 4 vCPUs (Intel Xeon).", "r²SCAN single point (12 atoms, 432 k-points, spin-polarised): 35 s on 16 vCPUs (AMD EPYC).", "Together these used 25 vCPU-minutes."]}}